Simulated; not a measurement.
{"formula": "Sr4Sn3O10", "space_group": "I4/mmm", "property": "lattice thermal conductivity", "of": {"temperature_K": 300}, "method": {"name": "harmonic phonons by finite displacements in r²SCAN", "program": "Our DFT code for the forces and phonopy 4.13 for the interpolation, with our own scripts for the force constants and sums", "known_error": "In our tests of r²SCAN, 11 of 136 crystals with a measured structure had an imaginary mode, and in 7 crystals whose lowest mode was at 20i to 73i cm⁻¹, VASP's lay within 9 cm⁻¹ of it."}, "notes": ["Wavevectors q are in the reciprocal axes of the conventional cell.", "The values leave out spin–orbit coupling.", "The remaining notes are on the crystal's structure and ground state.", "The gap in r²SCAN is typically 20 to 30% too narrow, by our tests."], "structure": {"cell": {"a": 4.063, "c": 28.78}, "sites": [["Sr", "4e", 0, 0, 0.2963], ["Sr", "4e", 0, 0, 0.4304], ["Sn", "2a", 0, 0, 0], ["Sn", "4e", 0, 0, 0.1416], ["O", "4c", 0, 0.5, 0], ["O", "4e", 0, 0, 0.0706], ["O", "4e", 0, 0, 0.2126], ["O", "8g", 0, 0.5, 0.14]], "relaxed_in": "r²SCAN", "starting_structure": "a calculated one from the Open Quantum Materials Database"}, "values": {"conductivity_W_per_m_K": null}, "ground_state": {"method": "r²SCAN", "program": "our DFT code", "energy_above_hull_meV_per_atom": 20, "magnetic_order": "none"}, "notes_on_the_results": {"notes": ["No conductivity was calculated, since the Boltzmann equation needs every phonon to be real.", "There are imaginary modes at 2 of the 4 wavevectors that were calculated. The lowest calculated mode is 159i cm⁻¹ at q = (1/2, 1/2, 0). It has 100% of its kinetic energy on O, and moves the atoms mostly perpendicular to c. O moves furthest. So the crystal would distort at 0 K, unless zero-point motion prevents it. Heat can make such a structure stable, which harmonic phonons can't show."]}, "run_times": {"this_property": ["Our DFT code, r²SCAN single point (17 atoms, 200 k-points): 24 s on 4 vCPUs (AMD EPYC).", "Our DFT code, r²SCAN single point, 51 runs: from 14 s (17 atoms, 200 k-points) to 58 s (34 atoms, 100 k-points) on 16 vCPUs (AMD EPYC), summing to 31 min.", "Our DFT code, r²SCAN DFPT permittivity and Born charges with their ground state (17 atoms, 49 k-points, further k-points of its own for the field's response): 12 s on 16 vCPUs (AMD EPYC).", "phonopy, phonon spectrum and thermal properties from given force constants (17 atoms): 5 s on 4 vCPUs (AMD EPYC).", "phonopy, phonon density of states from given force constants (17 atoms): 3 s on 4 vCPUs (AMD EPYC).", "Together these used 8.4 vCPU-hours."]}}